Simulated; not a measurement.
{"property": "core-level binding energies and their shifts (XPS)", "surface": "β-Si₃N₄(0001) with 6.0 NH₂ and 6.0 NH per nm²", "species": "CCTBA (dicobalt hexacarbonyl tert-butylacetylene), adsorbed whole. No atom of it is within bonding distance of the surface, and it has no ordinary hydrogen bond.", "structure_from": "r²SCAN+rVV10 in our DFT code relaxed it, after a search with a learned potential. It's the lowest structure found in which the adsorbate stays whole, and its reactions, which may lead lower, weren't searched for. In that functional it lies at -0.89 eV from the clean slab and the free adsorbate.", "series": ["Core levels after adsorption of CCTBA on NHx-ended nitrides, changing the nitride", "Core levels after adsorption of CCTBA on the metals, nitrides and oxides that meet in selective deposition, changing the surface", "Core levels after adsorption of CCTBA on β-Si₃N₄(0001), changing how the surface is ended"], "slab": "The slab was cut from the bulk crystal, with five atomic planes. Its lowest layers are held at the bulk's places, and their cut bonds are capped with H. Its top was annealed with the learned potential PET-MAD-S 1.6, and r²SCAN+rVV10 then chose among several forms. Here its cell has 45 Si, 69 N, 55 H, 12 C, 2 Co and 6 O in all, on 1.50 nm², which makes 0.67 of the added species per nm². The crystal's own narrow channels run straight through the slab, to its held back.", "definition": "A binding energy is the energy that takes one electron out of that atom's core shell, with the other electrons relaxed and the nuclei held, as in the main line of an X-ray photoelectron spectrum (XPS). It counts from the clean face's vacuum level, with the substrate's own lines held where they are on the clean face, as spectra are aligned in practice. A measured spectrum counts from the sample's Fermi level, and so lies several eV lower, so it's the distances between the lines here, the substrate's included, that compare with one. A shift is this line less the other, so that a positive one is a higher binding energy. Its initial-state part is the change in the depth of the shell's Kohn–Sham level without a hole, and its final-state part is the rest, which is negative where the hole is better screened. Satellites, multiplets and vibrations are left out.", "method": "Plane-wave PAW DFT in VASP 6.6.1, in r²SCAN, HSE06 and PBEsol, all on that one structure, with a cutoff of 450 eV, real-space projectors, Gaussian smearing of 0.05 eV, the Γ point, and the Coulomb kernel cut off across the vacuum. The PAW files are Si_GW, N_GW, H, C, Co and O. Each energy is the difference of two self-consistent total energies, with and without the hole (ΔSCF). The hole is spherical and has no spin, and the rest of the core is frozen. The runs have no spin. The electron leaves the slab. Our own classical correction turns the thin slab, with a hole in every cell, into a thick solid with one hole. It treats the hole as a charge in a layered dielectric (after Komsa and Pasquarello, Phys. Rev. Lett. 110, 095505, 2013), whose permittivity is the slab's own answer to a field in r²SCAN. With a hole the bands' fillings are held, with few or no empty bands, so VASP's warnings of too few bands and of their order are expected. The energy is minimised until a step gains under 3 meV, or for at most 16 steps (twice, if those still gain over 30), in PBEsol from the ground state's orbitals, and then in each other functional from the last one's. That aims at the state which grows out of the ground state, though where the hole pulls an empty level down, electrons can drift into it. Charges are Bader's, from critic2, and count the hole's own. They're only a rough guide to a shift, since a hole makes its atom's basin swell, and the border between two atoms of one element moves easily. So a species' gain of Bader electrons overstates what the hole draws from the slab, most of all where its atom is bonded to the surface. A bond here is a distance within about 0.4 Å of the sum of two covalent radii.", "scale": "The calculation gives only differences, so each functional is made to match one measured line of each element, which no shift depends on: Co 2p3/2 at 778.06 eV from the Fermi level in CoTe₂ (as given by Shelke et al., 2025), with HSE06 made to match r²SCAN on CoCp(CO)2 gas instead; O 1s at 539.9 eV in H2O gas (as given by Ozaki et al., 2016); C 1s at 290.84 eV in CH4 gas (as given by Wang and Chong, 2025); N 1s at 405.52 eV in NH3 gas (as given by Jana and Herbert, 2023); Si 2p3/2 at 107.1 eV in SiH4 gas (our estimate from the 107.3 eV that Ozaki et al., 2016 give for Si 2p, which we take for the doublet's centre). ", "known_errors": "Our lab check was on OH, water and small molecules on oxides, half of them on TiO₂. r²SCAN missed 14 measured shifts between two lines of one element in one sample by 0.30 eV on average, or 11% of their mean size (HSE06 by 0.31 eV and PBEsol by 0.29 eV), and by 1.1 at most, and had the right sign in 14 of the 14 of 0.2 eV or more. It missed 4 distances between lines of unlike elements by 0.34 eV on average, or 0.16% (HSE06 by 0.26 eV and PBEsol by 0.53 eV), and by 0.5 at most. That met our own marks. It had no case like this one, with such a species on this sort of substrate, so these values' errors may be larger. A transition metal's own line in a compound is less sure: r²SCAN missed 6 measured shifts of Ti, Cr, Fe and Co between gases by 0.45 eV on average, or 18% (HSE06 by 0.30 eV). The scale of Co is set in a metallic crystal, and carries over to other materials less well. On such scales r²SCAN's binding energies of gases were off from measurements by -0.1 to +0.1 eV for Sn, -1.2 to -0.3 eV for Ti, -1.1 to -0.3 eV for Cr, +0.3 to +0.4 eV for Fe and +0.2 to +0.9 eV for Co (at most 0.3%), and no other element was tested. A distance between such a line and another element's has that error too, and shifts between like compounds should be surer. On the molecules by which we chose the PAW files, r²SCAN's shifts differed on average from those of all-electron PySCF, whose whole core relaxes, by 0.04 eV for Co (5%; 2 molecules; 0.17 eV in the final-state part alone), 0.03 eV for O (2%; 8 molecules; 0.05 eV in the final-state part alone), 0.05 eV for C (1%; 10 molecules; 0.03 eV in the final-state part alone), 0.04 eV for N (1%; 8 molecules; 0.02 eV in the final-state part alone) and 0.18 eV for Si (7%; 6 molecules; 0.11 eV in the final-state part alone). In tests on a few insulators and semiconductors, a line moved by 0.03 eV on average and 0.16 at most with the holes twice as far apart, at the same coverage (21 holes, in PBEsol); by 0.03 eV on average and 0.10 at most with a thicker slab (9 holes, in PBEsol); by 0.01 eV on average and 0.08 at most with a finer k-mesh (15 holes, in PBEsol); by 0.03 eV on average and 0.13 at most with a cutoff of 600 eV and exact projectors (9 holes, in r²SCAN). Between our thin slabs of one compound, the distance of the substrate's own lines from each other varies by up to about 0.4 eV (0.7 in SrTiO₃). No shift of a surface species from a free molecule was checked against measurements, and such a one also has the error of the face's vacuum level. The lines are for this coverage, and include the field of the species in the other cells. In three PBEsol tests outside metals, a quarter of the coverage moved a line by 0.14 to 0.37 eV, or 14 to 27% of the species' change to the vacuum level. A line also depends on its structure: bonds 0.02 Å shorter moved one molecule's Hf 4f by 0.22 eV.", "substrate": {"about": "Its own lines are of a hole on one atom near the clean slab's middle, which is only 4 Å under its outermost atoms, moved by their initial-state shifts to the mean of that element's atoms there.", "binding_energy_eV": {"Si 2p3/2": {"r²SCAN": 104.67, "HSE06": 104.68, "PBEsol": 104.55}, "N 1s": {"r²SCAN": 400.42, "HSE06": 400.44, "PBEsol": 400.55}}, "standard_deviation_of_those_atoms'_levels_in_r²SCAN_eV": {"Si": 0.05, "N": 0.1}, "electronic_permittivity_in_the_slab's_middle_in_r²SCAN": 4.1, "change_of_the_vacuum_level_from_the_clean_face's_in_r²SCAN_eV": 0.31}, "lines": [{"line": "Co 2p3/2", "atom": "Co1", "which_is": "Co in CCTBA (which has no bond to the surface), bonded to 5 C and Co", "atoms_like_it_with_itself": 2, "bond_lengths_ang": {"C": [1.74, 1.78, 1.78, 1.95, 1.97], "Co": [2.45]}, "height_over_the_clean_face's_outermost_heavy_atom_ang": 3.6, "rerun": "So r²SCAN and HSE06 were run again from r²SCAN's own ground state, which stops sooner, with less of that transfer, and those are the values here. Where a transfer is real, the first value may be the better one. PBEsol's correction for the images takes the new dipole too. At first r²SCAN gave 785.41 eV.", "doubt": "Its energy was slow to settle, probably as electrons drifted into a level that the hole pulls down. So every functional's value may include some or all of that transfer, and a measured line may be split, or lie higher. ", "binding_energy_eV": {"r²SCAN": 785.86, "HSE06": 785.68, "PBEsol": 785.79}, "shifts": [{"from": "free CCTBA's Co bonded to 5 C and Co", "eV": {"r²SCAN": -1.01, "HSE06": -0.98, "PBEsol": -1.07}, "initial-state_part_in_r²SCAN_eV": -0.22, "final-state_part_in_r²SCAN_eV": -0.79}], "in_r²SCAN": {"bader_charge_without_and_with_the_hole_e": [0.55, 0.39], "species'_gain_of_bader_electrons_with_the_hole": 0.11, "correction_for_the_hole's_images_already_included_eV": 2.61}}, {"line": "O 1s", "atom": "O2", "which_is": "O in CCTBA (which has no bond to the surface), bonded to C", "atoms_like_it_with_itself": 6, "bond_lengths_ang": {"C": [1.14]}, "height_over_the_clean_face's_outermost_heavy_atom_ang": 2.8, "doubt": "Its energy was slow to settle, probably as electrons drifted into a level that the hole pulls down. So every functional's value may include some or all of that transfer, and a measured line may be split, or lie higher. ", "binding_energy_eV": {"r²SCAN": 538.51, "HSE06": 538.53, "PBEsol": 538.5}, "shifts": [{"from": "free CCTBA's O bonded to C", "eV": {"r²SCAN": -1.01, "HSE06": -0.98, "PBEsol": -1.04}, "initial-state_part_in_r²SCAN_eV": -0.22, "final-state_part_in_r²SCAN_eV": -0.79}], "in_r²SCAN": {"bader_charge_without_and_with_the_hole_e": [-1.16, -0.7], "species'_gain_of_bader_electrons_with_the_hole": 0.07, "range_of_the_like_atoms'_initial-state_shifts_from_this_one_eV": [-0.05, 0.16], "correction_for_the_hole's_images_already_included_eV": 2.61}}, {"line": "C 1s", "atom": "C3", "which_is": "C in CCTBA (which has no bond to the surface), bonded to H, C and 2 Co", "atoms_like_it_with_itself": 1, "bond_lengths_ang": {"H": [1.08], "C": [1.34], "Co": [1.95, 1.95]}, "height_over_the_clean_face's_outermost_heavy_atom_ang": 2.3, "rerun": "So r²SCAN and HSE06 were run again from r²SCAN's own ground state, which stops sooner, with less of that transfer, and those are the values here. Where a transfer is real, the first value may be the better one. PBEsol's correction for the images takes the new dipole too. At first r²SCAN gave 288.85 eV.", "doubt": "Its energy was slow to settle, probably as electrons drifted into a level that the hole pulls down. So every functional's value may include some or all of that transfer, and a measured line may be split, or lie higher. ", "binding_energy_eV": {"r²SCAN": 289.04, "HSE06": 289.01, "PBEsol": 289.18}, "shifts": [{"from": "free CCTBA's C bonded to H, C and 2 Co", "eV": {"r²SCAN": -1.14, "HSE06": -1.1, "PBEsol": -1.2}, "initial-state_part_in_r²SCAN_eV": -0.34, "final-state_part_in_r²SCAN_eV": -0.8}], "in_r²SCAN": {"bader_charge_without_and_with_the_hole_e": [-0.27, -1.25], "species'_gain_of_bader_electrons_with_the_hole": 0.07, "correction_for_the_hole's_images_already_included_eV": 2.62}}, {"line": "C 1s", "atom": "C4", "which_is": "C in CCTBA (which has no bond to the surface), bonded to O and Co", "atoms_like_it_with_itself": 6, "bond_lengths_ang": {"O": [1.14], "Co": [1.78]}, "height_over_the_clean_face's_outermost_heavy_atom_ang": 3.1, "rerun": "So r²SCAN and HSE06 were run again from r²SCAN's own ground state, which stops sooner, with less of that transfer, and those are the values here. Where a transfer is real, the first value may be the better one. PBEsol's correction for the images takes the new dipole too. At first r²SCAN gave 292.02 eV.", "doubt": "Its energy was slow to settle, probably as electrons drifted into a level that the hole pulls down. So every functional's value may include some or all of that transfer, and a measured line may be split, or lie higher. ", "binding_energy_eV": {"r²SCAN": 292.25, "HSE06": 292.62, "PBEsol": 292.22}, "shifts": [{"from": "free CCTBA's C bonded to O and Co (the mean of 6 such atoms, at 293.23 eV in r²SCAN, which lie from 293.15 to 293.38)", "eV": {"r²SCAN": -0.98, "HSE06": -0.97, "PBEsol": -1.03}, "initial-state_part_in_r²SCAN_eV": -0.24, "final-state_part_in_r²SCAN_eV": -0.74}], "in_r²SCAN": {"bader_charge_without_and_with_the_hole_e": [1.0, 0.46], "species'_gain_of_bader_electrons_with_the_hole": 0.07, "range_of_the_like_atoms'_initial-state_shifts_from_this_one_eV": [-0.05, 0.26], "correction_for_the_hole's_images_already_included_eV": 2.63}}, {"line": "C 1s", "atom": "C5", "which_is": "C in CCTBA (which has no bond to the surface), bonded to 2 C and 2 Co", "atoms_like_it_with_itself": 1, "bond_lengths_ang": {"C": [1.34, 1.5], "Co": [1.97, 1.97]}, "height_over_the_clean_face's_outermost_heavy_atom_ang": 3.4, "rerun": "So r²SCAN and HSE06 were run again from r²SCAN's own ground state, which stops sooner, with less of that transfer, and those are the values here. Where a transfer is real, the first value may be the better one. PBEsol's correction for the images takes the new dipole too. At first r²SCAN gave 289.23 eV.", "doubt": "Its energy was slow to settle, probably as electrons drifted into a level that the hole pulls down. So every functional's value may include some or all of that transfer, and a measured line may be split, or lie higher. ", "binding_energy_eV": {"r²SCAN": 289.35, "HSE06": 289.34, "PBEsol": 289.54}, "shifts": [{"from": "free CCTBA's C bonded to 2 C and 2 Co", "eV": {"r²SCAN": -0.97, "HSE06": -0.94, "PBEsol": -1.02}, "initial-state_part_in_r²SCAN_eV": -0.25, "final-state_part_in_r²SCAN_eV": -0.72}], "in_r²SCAN": {"bader_charge_without_and_with_the_hole_e": [-0.34, -1.2], "species'_gain_of_bader_electrons_with_the_hole": 0.06, "correction_for_the_hole's_images_already_included_eV": 2.64}}, {"line": "C 1s", "atom": "C6", "which_is": "C in CCTBA (which has no bond to the surface), bonded to 3 H and C", "atoms_like_it_with_itself": 3, "bond_lengths_ang": {"H": [1.09, 1.09, 1.09], "C": [1.54]}, "height_over_the_clean_face's_outermost_heavy_atom_ang": 3.6, "binding_energy_eV": {"r²SCAN": 289.54, "HSE06": 289.52, "PBEsol": 289.51}, "shifts": [{"from": "free CCTBA's C bonded to 3 H and C", "eV": {"r²SCAN": -0.94, "HSE06": -0.91, "PBEsol": -0.98}, "initial-state_part_in_r²SCAN_eV": -0.2, "final-state_part_in_r²SCAN_eV": -0.74}], "in_r²SCAN": {"bader_charge_without_and_with_the_hole_e": [0.02, -1.08], "species'_gain_of_bader_electrons_with_the_hole": 0.05, "range_of_the_like_atoms'_initial-state_shifts_from_this_one_eV": [-0.14, 0.03], "correction_for_the_hole's_images_already_included_eV": 2.64}}, {"line": "C 1s", "atom": "C7", "which_is": "C in CCTBA (which has no bond to the surface), bonded to 4 C", "atoms_like_it_with_itself": 1, "bond_lengths_ang": {"C": [1.5, 1.53, 1.54, 1.54]}, "height_over_the_clean_face's_outermost_heavy_atom_ang": 3.8, "binding_energy_eV": {"r²SCAN": 290.28, "HSE06": 290.28, "PBEsol": 290.36}, "shifts": [{"from": "free CCTBA's C bonded to 4 C", "eV": {"r²SCAN": -0.91, "HSE06": -0.89, "PBEsol": -0.95}, "initial-state_part_in_r²SCAN_eV": -0.22, "final-state_part_in_r²SCAN_eV": -0.69}], "in_r²SCAN": {"bader_charge_without_and_with_the_hole_e": [0.13, -0.99], "species'_gain_of_bader_electrons_with_the_hole": 0.06, "correction_for_the_hole's_images_already_included_eV": 2.66}}], "agreement_of_the_functionals": {"shifts_whose_sign_they_agree_on": 7, "shifts_whose_sign_they_disagree_on": 0, "their_mean_span": "0.07 eV, or 7% of the shifts' mean size"}, "structure": {"about": "In Å, with z along the outward normal. The atoms with lines are numbered, and the rest of the species and the slab's nearest atoms follow.", "cell_ang": [[13.158, 0.0, 0.0], [-6.579, 11.395, 0.0], [0.0, 0.0, 25.0]], "atoms": ["Co1 0.00 0.00 0.00", "O2 2.31 1.59 -0.85", "C3 -0.15 -1.42 -1.33", "C4 1.41 0.96 -0.52", "C5 -0.84 -1.77 -0.24", "C6 -3.29 -1.43 -0.07", "C7 -2.13 -2.40 0.21", "C -2.11 -2.75 1.69", "C -2.34 -3.68 -0.63", "Co 1.07 -2.21 -0.02", "C 1.23 -2.41 1.74", "O 1.34 -2.54 2.87", "C 2.67 -1.74 -0.61", "O 3.72 -1.46 -1.00", "C 1.10 -3.88 -0.54", "O 1.16 -4.97 -0.87", "C -1.24 1.07 -0.59", "O -2.04 1.80 -0.97", "C -0.16 0.25 1.76", "O -0.28 0.42 2.88", "H -4.23 -1.92 0.18", "H -3.32 -1.15 -1.13", "H -3.19 -0.53 0.53", "H -1.92 -1.87 2.30", "H -3.07 -3.17 1.99", "H -1.33 -3.49 1.91", "H -2.34 -3.44 -1.69", "H -1.56 -4.41 -0.43", "H -3.30 -4.13 -0.36", "H -0.15 -1.41 -2.41", "H -0.75 -4.60 -2.78", "H -4.14 -4.28 -2.77", "H -2.79 0.40 -2.79", "H -2.99 -1.09 -3.52", "H 2.52 -0.33 -2.80", "H -0.89 3.13 -2.78", "H 3.94 -3.37 -2.78", "H 1.35 -2.21 -4.43", "H -0.60 0.31 -4.43", "H 1.33 0.57 -3.54", "N 1.97 -0.21 -3.64", "H 5.70 -0.68 -2.77", "N -2.65 -0.14 -3.63", "N -0.39 -4.18 -3.63", "H -1.81 -2.64 -4.43", "H 0.61 -4.01 -3.55", "N -4.61 -4.02 -3.63", "H -4.10 3.34 -2.77", "H 3.62 2.72 -3.47", "H -5.25 4.32 -3.46", "H -5.28 -3.28 -3.49", "N -0.41 3.41 -3.62", "N -2.57 -2.59 -5.11", "H 3.61 -4.87 -3.45"]}, "run_times": ["the ground state of a slab in VASP, in PBEsol and then r²SCAN and then HSE06, with its answer to a field (189 atoms): 2,633 s on 16 vCPUs (AMD EPYC).", "a core hole of a slab in VASP, in PBEsol and then r²SCAN and then HSE06, 7 runs (189 atoms): 1,473 to 2,610 s each on 16 vCPUs (AMD EPYC, Intel Xeon).", "a core hole of a slab in VASP, in r²SCAN and then HSE06, 4 runs (189 atoms): 1,493 to 2,099 s each on 16 vCPUs (AMD EPYC, Intel Xeon)."]}